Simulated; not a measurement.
{"material": "amorphous Si₅₃B₄₇ oxynitride with 25% N", "nominal_atomic_percent": {"B": 18.3, "N": 15.27, "O": 45.8, "Si": 20.63}, "how_its_cells_were_made": "The learned potential PET-MAD-S 1.6 cooled 6 melts of about 101 atoms (starting temperature 3900 to 4500 K) at 110 to 120 K/ps, with its pressure corrected to DFT's, to 45% of their starting temperature, and then to 300 K in a few ps. VASP, in r²SCAN+rVV10 without spin, then relaxed each glass's atoms and volume at 0 K. Springs kept the hot anions from pairing. So fast a quench leaves more disorder than a real glass has, and the composition may really crystallise or unmix.", "cell": "Number 2 of 6. One cell's values scatter about the glass's.", "atoms_in_the_cell": {"B": 18, "N": 16, "O": 47, "Si": 22}, "structure": {"method": "A learned potential's quench, last relaxed in r²SCAN+rVV10 by our DFT code.", "cubic_cell_side_angstrom": 10.705, "positions_angstrom": {"B": [[9.42, 1.12, 9.19], [3.48, 1.15, 2.7], [2.34, 3.44, 9.72], [2.47, 3.11, 3.89], [6.35, 5.91, 3.26], [8.97, 3.0, 3.79], [7.33, 4.53, 4.71], [8.66, 6.09, 5.91], [0.94, 0.6, 9.73], [8.72, 0.17, 7.17], [1.93, 1.22, 5.8], [5.79, 3.04, 7.39], [3.51, 7.0, 10.42], [2.55, 8.21, 1.66], [6.39, 9.71, 6.86], [6.93, 2.25, 5.0], [0.86, 9.76, 5.34], [9.13, 4.63, 7.67]], "N": [[7.97, 3.26, 4.87], [5.96, 7.27, 3.48], [1.2, 2.34, 6.3], [3.48, 6.12, 4.42], [1.13, 0.36, 4.92], [6.01, 2.33, 6.1], [6.02, 4.84, 4.22], [10.3, 8.84, 0.42], [2.23, 1.89, 3.15], [3.32, 0.91, 5.99], [10.08, 3.8, 6.95], [8.98, 4.58, 9.11], [10.15, 2.33, 4.18], [3.69, 3.29, 4.71], [2.33, 7.63, 0.35], [4.41, 0.35, 3.51]], "O": [[9.53, 7.12, 5.95], [7.74, 9.97, 10.26], [5.57, 10.26, 5.93], [5.19, 9.3, 10.3], [6.61, 3.5, 8.36], [7.61, 8.34, 1.43], [1.34, 0.33, 8.46], [1.67, 5.14, 6.28], [1.63, 4.21, 3.82], [7.71, 10.03, 6.83], [3.81, 8.8, 4.85], [3.99, 7.34, 9.18], [6.8, 1.48, 3.89], [1.46, 9.24, 6.45], [8.48, 7.31, 9.89], [4.39, 3.17, 7.46], [7.41, 3.65, 0.31], [8.32, 1.9, 9.27], [8.75, 3.45, 2.53], [5.49, 1.08, 9.97], [6.34, 0.28, 1.52], [9.25, 5.44, 0.92], [3.49, 9.64, 8.17], [1.49, 10.69, 0.12], [1.64, 3.89, 8.65], [4.86, 3.43, 0.23], [0.66, 6.59, 4.17], [2.96, 2.2, 9.72], [8.28, 5.51, 7.07], [10.53, 1.39, 9.94], [2.43, 4.24, 0.14], [7.03, 5.55, 2.14], [5.92, 8.82, 7.81], [6.93, 9.67, 3.63], [1.15, 8.46, 8.8], [8.18, 5.62, 4.74], [0.19, 6.38, 9.87], [10.67, 9.07, 4.6], [3.67, 7.92, 2.36], [4.26, 6.06, 0.37], [4.05, 4.47, 2.41], [10.67, 0.36, 2.31], [1.67, 9.14, 2.17], [9.39, 0.04, 8.35], [8.83, 7.74, 3.51], [3.81, 1.3, 1.37], [9.13, 1.17, 6.33]], "Si": [[9.36, 5.93, 10.08], [4.27, 2.36, 6.01], [0.8, 7.83, 10.23], [8.56, 8.64, 0.14], [6.24, 10.49, 10.69], [8.09, 4.49, 1.51], [1.11, 3.85, 7.13], [4.29, 1.95, 10.67], [4.17, 10.37, 5.11], [0.64, 1.24, 3.52], [6.11, 0.25, 3.11], [0.59, 9.98, 1.29], [4.66, 8.77, 8.84], [1.89, 9.59, 7.96], [1.83, 5.59, 4.71], [4.24, 7.58, 3.84], [3.89, 4.57, 0.83], [10.16, 2.38, 5.93], [4.37, 4.67, 4.01], [10.11, 7.59, 4.5], [7.35, 8.24, 3.01], [7.8, 3.41, 9.47]]}}, "density": {"method": "The volume that VASP's r²SCAN+rVV10 gave after the learned potential's quench.", "known_error": "It was 4% from the measured density (root mean square) in 45 oxide glasses and dense films.", "g_per_cm3": 2.42}, "thermal_conductivity": {"method": "Calculated by the harmonic theory of Allen and Feldman, in r²SCAN+rVV10 without spin, by our plane-wave PAW DFT code. That relaxed the cell's atoms again at its volume, to 0.003 eV/Å, and found its force constants by perturbation theory, at 500 eV and Γ. They were interpolated to 4×4×4 wavevectors, with the long-ranged forces of the Born charges. A mode's diffusivity sums its couplings to the others by the heat flux, and we gave that sum's delta function a Gaussian's standard deviation of 1.8 meV, which is four spacings of the lower half of the modes. The modes have Bose–Einstein statistics, and the structure is frozen at every temperature. Anharmonicity, the long free paths of sound waves, any electrons' heat and a film's interfaces are left out.", "known_error": "It usually reads low, and it failed its check on films. For about 55 bulk oxide glasses at room temperature, it gave a median 0.8 of the measured value, and 0.65 to 1.1 for eight in ten. About a quarter of those were measured as diffusivities, which we multiplied by our own heat capacities. For 19 oxide and nitride films the median was 0.8 too, but that range was 0.5 to 1.6, and it predicted the changes between one laboratory's films no better than assuming none. In–Zn and In–Ga–Zn oxides read 0.45 to 0.75, and no oxide of Hf or Zr could be checked. Other temperatures are nearly unchecked, and the cold values can be much lower still, as Si₃N₄'s was at 100 K.", "at_300_k_w_per_m_k": 0.945, "along_x_y_and_z_at_300_k_w_per_m_k": [1.02, 0.899, 0.913], "by_temperature_w_per_m_k": {"100 K": 0.402, "150 K": 0.594, "200 K": 0.742, "250 K": 0.855, "300 K": 0.945, "400 K": 1.07, "500 K": 1.16, "600 K": 1.22}}, "dielectric_response": {"method": "Perturbation theory in r²SCAN+rVV10 by our DFT code, on a shifted 2×2×2 mesh, with the ions' part from the harmonic modes at Γ. One soft mode can dominate that part in a cell.", "known_error": "These weren't themselves checked against measurements. In 356 oxide cells both constants were a median 2% above those of a method in VASP, whose static constant erred by about 25% against measured oxides. That one was 1.6 to 1.8 times too high for five of nine films with much La or Zr, and only 0.4 to 0.6 of the four highest measured constants, those of Nb₂O₅, SrTa₂O₆, LaLuO₃ and a bismuth borate.", "electronic_dielectric_constant": 2.65, "static_dielectric_constant": 4.76, "mean_born_charges_e": {"B": 2.2, "N": -2.04, "O": -1.7, "Si": 3.33}}, "run_times": ["r²SCAN+rVV10 relaxation, perturbation theory with a field and Allen–Feldman sums in our DFT code (103 atoms): 353 s on 16 vCPUs (AMD EPYC)."]}